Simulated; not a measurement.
{"formula": "Sc2PtAuGe2", "space_group": "P3m1", "property": "orbital make-up of the electronic states", "method": {"name": "r²SCAN, with Löwdin's projections of the states", "program": "our DFT code", "known_error": "In our tests on 61 crystals, our DFT code and VASP agreed within 0.05 eV on a centre and 1 point on a share nine times in ten, but another choice of orbitals often changes a share by 10 to 60% of itself, and typically moves a centre by 0.1 eV, or by 0.3 for an early metal's d and 0.7 for a metal's p."}, "notes": ["Our DFT code projects the states on free atoms' orbitals, made orthogonal by Löwdin's method, and our own script averages over energy, so counts and shares are approximate.", "A shell's centre is the mean energy of the middle 80% of its filled states, over all its element's atoms, and its marks are the means around their 10% and 90% points. Its count includes its share of the bonds, so a formally empty shell has one too.", "Energies are from the Fermi level, and states are counted down to −12 eV, or −17 for Sc 3d, Ge 4s and Ge 4p. A shell may have gaps between its marks, so its centre is a mean and needn't be a level. Weight in a distant band can pull a mark far out, and the centre too.", "Densities of states are of both spins, and are converged to about 5%, except beside narrow peaks and in dips. Those at the Fermi level are averaged over about 0.1 eV, so beside a steep edge they take in its tail.", "The rest of the states lies in shells that aren't named, such as most elements' outer s, or in no orbital, as between the atoms. Most metals' empty p shells aren't projected on, so their neighbours' counts and shares take in part of that weight.", "The d shell of Sc is wide enough to take in part of the neighbours' states, so its weight in the filled states and at the Fermi level can be too high.", "These states are calculated without spin–orbit coupling, which would split Au 5d and Pt 5d."], "values": {"filled_shells": {"Sc 3d": {"electrons_per_atom": 1.9, "centre_eV": -2.34, "lower_mark_eV": -6.7, "upper_mark_eV": -0.4}, "Pt 5d": {"electrons_per_atom": 9.0, "centre_eV": -3.81, "lower_mark_eV": -5.3, "upper_mark_eV": -1.9}, "Au 5d": {"electrons_per_atom": 9.5, "centre_eV": -5.42, "lower_mark_eV": -6.3, "upper_mark_eV": -3.8}, "Ge 4s": {"electrons_per_atom": 1.5, "centre_eV": -9.13, "lower_mark_eV": -10.5, "upper_mark_eV": -3.2}, "Ge 4p": {"electrons_per_atom": 3.3, "centre_eV": -3.28, "lower_mark_eV": -6.2, "upper_mark_eV": -0.7}}, "states_at_the_fermi_level_per_eV_per_atom": 0.28, "mean_states_per_eV_per_atom_in_ranges_from_the_fermi_level": {"−1.5 to 0 eV": 0.55, "−0.3 to 0 eV": 0.34, "0 to 0.3 eV": 0.25, "0 to 1.5 eV": 0.32}, "shares_at_the_fermi_level_percent": {"Sc 3d": 44, "Ge 4p": 28, "Pt 5d": 14, "Au 5d": 5, "Ge 4s": 2, "the rest": 8}, "states_at_the_fermi_level_per_eV_per_atom_of_its_element": {"Sc 3d": 0.37, "Pt 5d": 0.23, "Au 5d": 0.087, "Ge 4s": 0.016, "Ge 4p": 0.24}}, "structure": {"cell": {"a": 4.28, "c": 6.838}, "sites": [["Sc", "1a", 0, 0, 0], ["Sc", "1a", 0, 0, 0.4824], ["Pt", "1b", "1/3", "2/3", 0.189], ["Au", "1c", "2/3", "1/3", 0.6895], ["Ge", "1b", "1/3", "2/3", 0.7967], ["Ge", "1c", "2/3", "1/3", 0.2763]], "relaxed_in": "r²SCAN", "starting_structure": "a calculated one from the Open Quantum Materials Database"}, "ground_state": {"method": "r²SCAN", "program": "our DFT code", "energy_above_hull_meV_per_atom": 2, "magnetic_order": "none"}, "notes_on_the_results": {"notes": ["Within 1.5 eV of the Fermi level the density of states, per eV and atom and averaged over about 0.1 eV, is highest (1.07) at the upper end of that range. Within 1.5 eV of the Fermi level it is lowest (0.049) at +0.85 eV."]}, "run_times": {"this_property": ["Our DFT code, r²SCAN single point with density of states (6 atoms, 500 k-points, 3,240-point k-mesh for the density of states): 20 s on 16 vCPUs (AMD EPYC)."]}}